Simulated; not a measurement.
{"material": "amorphous SiO₂/largely crystalline HfO₂ with an oxide layer of 75% W and 25% Mo", "family": "dipole layers between amorphous silica and largely crystalline hafnia", "design": {"dopant": "W", "codopant": "Mo", "share": 25}, "added_cations_1e14_per_cm2": {"Mo": 1.81, "W": 5.44}, "method": "Learned potentials made this structure. NEP89 quenched the two films, and PET-MAD relaxed them, and then, with every mass set to 25 u, melted the middle of the stack at 5000 K, held it at 3200 K for 4.5 ps, cooled it to 1400 K in 9 ps and then to 100 K, and relaxed it. r²SCAN at 500 eV (PAW, Γ point, dipole correction) then relaxed it for up to 12 steps, towards 0.12 eV/Å. Atoms tagged 0 stayed where the potentials put them, and those tagged 2 moved as one body. The undoped stacks' and crystalline oxides' values were calculated beforehand in the DFT code, with the same PAW files. A threshold shift is the vacuum step of a blank, which is the same stack with a layer of HfO₂, less this stack's.", "check_against_measurements": "This method missed its check: for six elements, differences between mean shifts were 0.32 V off, where 0.25 was allowed and predicting no change gives 0.44. That supports a large change's direction, and not its size. The other quantities are unchecked. No measured shift was compared for Mo. No measured shift was compared for W.", "limits": "There is no silicon channel, gate metal or fixed charge, and the layer was put at the interface by hand. The potentials have no explicit long-range electrostatics. PET-MAD's energies favour large dipoles more than r²SCAN's do, so it probably exaggerates differences between layers. The slab's free faces can set its gap. The melt's height is fixed by an assumed volume for each oxide, which the added thickness mostly repeats.", "note": "This is one small glass. Its step scatters from glass to glass by 0.6 to 1.2 V, depending on the layer, so only the mean of many is a prediction. A state's shares are as the DFT code divides it among the atoms, and another division would give other shares.", "zero_of_the_shifts": "The blank only adds HfO₂ to HfO₂, which should shift nothing, yet its vacuum step lies 0.26 ± 0.05 V from that of the stack with no layer, for an unknown cause. So the zero of these shifts is unsure by about that much, and those from the blank were mostly more negative than the measured ones. This layer's mean shift is negative from the blank and positive from the stack with no layer, so the calculation doesn't show which way it moves a threshold.", "threshold_shift_of_all_cells_V": {"mean": -0.197, "standard_error": 0.074, "cells": 125, "mean_from_the_stack_with_no_layer": 0.069}, "r2SCAN": {"vacuum_step_hafnia_less_silica_eV": -1.058, "slab_gap_eV": 1.639, "highest_filled_state_shares": {"Si": 0.0, "O": 0.94, "Hf": 0.06, "W": 0.0, "Mo": 0.0}, "lowest_empty_state_shares": {"Si": 0.02, "O": 0.36, "Hf": 0.0, "W": 0.04, "Mo": 0.58}, "threshold_shift_V": -0.422, "largest_force_left_eV_per_angstrom": 0.098, "dopants": {"Mo": {"effective_coordination_number": 4.55, "oxygen_bond_angstrom": 1.82, "share_of_its_oxygens_on_Si": 0.3, "share_of_its_oxygens_on_Hf": 0.3}, "W": {"effective_coordination_number": 4.55, "oxygen_bond_angstrom": 1.827, "share_of_its_oxygens_on_Si": 0.19, "share_of_its_oxygens_on_Hf": 0.48}}, "Si_O_Si_bridges": 43, "oxygens_on_one_Si": 10, "O_O_bonds": 0}, "structure_from_the_learned_potentials": {"cell_angstrom": [10.5, 10.5, 31.0], "elements": "Si O Si O O O O O O Si O O Si O O O Si O O O Si O O O Si O O O O O Si O Si Si Si Si Si Si O O O O O Si Si O O O Si O O Si O Si Si O O Si O Si O O O O Si O O O O O Si O O Hf O O O O O O O O Hf Hf O Hf O O Hf O O O O O O O O O Hf Hf Hf Hf Hf Hf Hf O Hf O O O O O Hf Hf Hf Hf O O O Hf O O O Hf O O O Hf O O O O O Hf Hf O O O O Hf O Hf O O O O O O O O O W O O Mo O W O W O O W O O O O O W O O O O O W O Mo", "tags": "00101001100001000111111100000101000011100011011011010110011001000110111021122122111211212121211222121211122111121121221122221122221212211212122111111111111111111111111111111111", "positions_angstrom": [[4.132, 8.754, 6.019], [2.688, 8.373, 5.318], [7.689, 9.153, 13.183], [7.721, 10.191, 6.381], [8.082, 7.533, 10.092], [3.812, 10.216, 6.627], [1.936, 1.716, 6.138], [2.972, 10.386, 10.366], [4.902, 9.364, 11.56], [5.612, 3.394, 6.731], [0.353, 2.418, 8.228], [10.269, 0.332, 6.734], [8.254, 7.881, 8.555], [9.343, 2.996, 10.4], [8.756, 3.938, 7.99], [3.432, 5.638, 8.438], [9.342, 2.672, 8.821], [2.166, 8.766, 19.212], [1.016, 4.542, 15.007], [4.021, 2.57, 10.305], [3.456, 8.979, 10.915], [6.508, 3.242, 10.77], [5.904, 0.889, 9.9], [1.581, 6.35, 10.238], [0.407, 1.832, 6.689], [3.043, 1.366, 8.407], [9.001, 9.326, 8.538], [4.945, 4.82, 6.308], [0.233, 7.231, 5.639], [7.961, 7.649, 12.672], [9.237, 6.753, 6.078], [2.353, 8.295, 11.911], [8.638, 3.799, 6.363], [2.546, 6.866, 9.063], [3.883, 5.871, 6.883], [1.753, 7.31, 6.165], [1.38, 6.997, 11.729], [1.258, 4.485, 13.402], [3.61, 7.911, 9.722], [9.83, 2.774, 5.862], [2.514, 5.866, 5.987], [5.71, 3.415, 8.336], [6.998, 10.252, 20.443], [1.046, 3.395, 16.158], [7.04, 8.724, 6.161], [1.669, 1.846, 11.031], [5.209, 8.234, 16.858], [8.46, 1.379, 8.343], [5.535, 2.526, 9.707], [7.283, 10.12, 11.94], [4.424, 7.41, 6.908], [8.774, 6.985, 11.444], [5.634, 8.903, 5.357], [1.687, 1.747, 12.674], [9.105, 3.947, 11.694], [9.16, 6.843, 7.7], [8.917, 5.226, 5.65], [2.871, 1.45, 10.01], [10.315, 7.404, 11.737], [3.354, 1.25, 6.839], [6.888, 8.104, 7.683], [8.585, 5.408, 11.276], [7.098, 3.296, 6.066], [4.581, 2.198, 6.327], [8.854, 0.055, 7.493], [1.777, 5.932, 12.884], [0.158, 1.413, 13.166], [1.863, 7.658, 7.784], [5.112, 4.436, 12.665], [2.225, 3.216, 13.156], [5.864, 0.177, 11.389], [8.114, 7.74, 5.415], [9.185, 1.517, 25.628], [1.901, 4.217, 18.718], [0.172, 1.116, 21.792], [6.376, 1.514, 25.678], [9.186, 5.019, 25.626], [7.071, 3.552, 19.482], [1.446, 3.265, 23.867], [3.941, 8.515, 25.629], [2.204, 8.732, 21.86], [2.523, 1.739, 21.987], [0.556, 9.675, 18.024], [10.48, 10.264, 25.255], [7.557, 9.024, 18.163], [9.006, 3.548, 18.973], [3.936, 1.522, 25.624], [7.636, 5.309, 22.03], [7.813, 1.516, 24.155], [8.656, 8.469, 21.981], [3.977, 6.764, 23.669], [5.781, 8.513, 22.207], [9.192, 8.517, 25.629], [10.415, 9.94, 19.967], [5.42, 1.97, 21.615], [3.933, 5.019, 25.63], [6.375, 5.015, 25.68], [3.971, 3.272, 23.669], [3.644, 1.636, 17.884], [5.23, 6.766, 25.255], [7.031, 3.304, 21.394], [2.565, 5.017, 24.153], [9.07, 10.408, 21.505], [9.318, 6.498, 21.564], [3.831, 3.3, 21.448], [6.696, 3.266, 23.866], [10.483, 6.766, 25.251], [4.032, 6.982, 20.749], [5.308, 0.595, 18.551], [7.837, 1.412, 22.126], [2.263, 6.082, 19.046], [9.222, 3.264, 23.672], [0.409, 3.259, 21.885], [1.838, 0.118, 20.812], [7.813, 5.016, 24.155], [5.31, 10.399, 21.815], [9.225, 10.264, 23.671], [1.126, 5.016, 25.676], [6.176, 2.878, 14.535], [5.858, 6.669, 21.566], [1.126, 1.515, 25.682], [6.382, 8.517, 25.681], [6.699, 10.265, 23.863], [5.225, 3.266, 25.253], [5.312, 4.648, 21.532], [6.524, 8.986, 14.318], [6.701, 6.767, 23.868], [5.233, 10.264, 25.253], [1.449, 10.266, 23.867], [3.976, 10.262, 23.672], [1.957, 0.757, 18.723], [9.226, 6.767, 23.669], [9.037, 3.243, 20.949], [2.568, 8.517, 24.155], [2.562, 1.516, 24.156], [9.15, 5.64, 19.353], [10.38, 5.084, 22.282], [1.452, 6.768, 23.861], [0.188, 3.942, 17.442], [10.476, 3.264, 25.255], [9.899, 7.951, 18.059], [7.818, 8.516, 24.156], [1.132, 8.514, 25.678], [0.625, 3.344, 19.864], [8.902, 9.864, 13.947], [3.462, 3.093, 19.409], [3.465, 0.802, 16.014], [1.987, 9.306, 16.61], [0.867, 9.82, 14.463], [9.929, 10.49, 16.538], [7.999, 3.378, 12.752], [8.313, 7.126, 18.501], [2.69, 0.678, 13.413], [5.348, 6.28, 14.91], [7.067, 0.157, 18.649], [2.36, 4.544, 21.918], [5.231, 7.96, 15.173], [10.43, 4.18, 12.551], [6.818, 2.457, 16.205], [5.425, 1.403, 12.407], [2.507, 3.273, 16.96], [2.297, 7.446, 20.38], [0.572, 7.071, 20.762], [5.303, 2.764, 17.079], [7.643, 6.423, 17.117], [7.141, 7.103, 20.002], [3.615, 8.649, 14.48], [2.546, 10.054, 15.024], [6.978, 0.735, 16.661], [8.019, 3.467, 17.015], [0.731, 1.939, 15.589], [8.538, 1.826, 14.98], [3.84, 10.37, 20.644], [9.888, 0.719, 14.814], [8.453, 1.278, 18.817], [6.149, 3.131, 12.652]]}, "structure_after_r2SCAN": {"cell_angstrom": [10.5, 10.5, 31.0], "elements": "Si O Si O O O O O O Si O O Si O O O Si O O O Si O O O Si O O O O O Si O Si Si Si Si Si Si O O O O O Si Si O O O Si O O Si O Si Si O O Si O Si O O O O Si O O O O O Si O O Hf O O O O O O O O Hf Hf O Hf O O Hf O O O O O O O O O Hf Hf Hf Hf Hf Hf Hf O Hf O O O O O Hf Hf Hf Hf O O O Hf O O O Hf O O O Hf O O O O O Hf Hf O O O O Hf O Hf O O O O O O O O O W O O Mo O W O W O O W O O O O O W O O O O O W O Mo", "tags": "00101001100001000111111100000101000011100011011011010110011001000110111021122122111211212121211222121211122111121121221122221122221212211212122111111111111111111111111111111111", "positions_angstrom": [[4.132, 8.754, 6.019], [2.688, 8.373, 5.318], [7.713, 9.215, 13.144], [7.721, 10.191, 6.381], [8.077, 7.549, 10.091], [3.812, 10.216, 6.627], [1.936, 1.716, 6.138], [2.998, 10.409, 10.372], [4.93, 9.357, 11.535], [5.612, 3.394, 6.731], [0.353, 2.418, 8.228], [10.269, 0.332, 6.734], [8.254, 7.881, 8.555], [9.352, 3.019, 10.394], [8.756, 3.938, 7.99], [3.432, 5.638, 8.438], [9.342, 2.672, 8.821], [2.19, 8.896, 19.186], [1.002, 4.587, 14.986], [4.034, 2.584, 10.296], [3.473, 8.991, 10.899], [6.547, 3.209, 10.749], [5.896, 0.88, 9.859], [1.57, 6.372, 10.232], [0.407, 1.832, 6.689], [3.043, 1.366, 8.407], [9.001, 9.326, 8.538], [4.945, 4.82, 6.308], [0.233, 7.231, 5.639], [7.981, 7.695, 12.678], [9.237, 6.753, 6.078], [2.354, 8.328, 11.888], [8.638, 3.799, 6.363], [2.546, 6.866, 9.063], [3.883, 5.871, 6.883], [1.753, 7.31, 6.165], [1.378, 7.036, 11.717], [1.256, 4.537, 13.384], [3.609, 7.923, 9.704], [9.83, 2.774, 5.862], [2.514, 5.866, 5.987], [5.71, 3.415, 8.336], [6.984, 10.387, 20.439], [1.06, 3.453, 16.148], [7.04, 8.724, 6.161], [1.676, 1.866, 11.02], [5.265, 8.338, 16.818], [8.46, 1.379, 8.343], [5.549, 2.524, 9.701], [7.325, 10.138, 11.862], [4.424, 7.41, 6.908], [8.774, 7.016, 11.444], [5.634, 8.903, 5.357], [1.695, 1.81, 12.664], [9.103, 3.976, 11.686], [9.16, 6.843, 7.7], [8.917, 5.226, 5.65], [2.884, 1.467, 10.008], [10.314, 7.442, 11.721], [3.354, 1.25, 6.839], [6.888, 8.104, 7.683], [8.578, 5.439, 11.279], [7.098, 3.296, 6.066], [4.581, 2.198, 6.327], [8.854, 0.055, 7.493], [1.777, 5.984, 12.878], [0.166, 1.503, 13.163], [1.863, 7.658, 7.784], [5.106, 4.421, 12.59], [2.236, 3.286, 13.117], [5.884, 0.174, 11.349], [8.114, 7.74, 5.415], [9.19, 1.677, 25.617], [1.912, 4.343, 18.686], [0.167, 1.267, 21.791], [6.381, 1.674, 25.667], [9.191, 5.179, 25.615], [7.075, 3.699, 19.473], [1.451, 3.426, 23.856], [3.946, 8.675, 25.618], [2.208, 8.881, 21.84], [2.5, 1.917, 21.97], [0.548, 9.804, 18.026], [10.485, 10.424, 25.244], [7.58, 9.149, 18.161], [9.011, 3.663, 18.972], [3.941, 1.682, 25.613], [7.653, 5.471, 22.01], [7.818, 1.676, 24.144], [8.661, 8.617, 21.948], [3.982, 6.925, 23.658], [5.78, 8.663, 22.213], [9.196, 8.677, 25.618], [10.436, 10.085, 19.97], [5.421, 2.129, 21.624], [3.938, 5.179, 25.619], [6.38, 5.175, 25.668], [3.976, 3.432, 23.658], [3.659, 1.746, 17.891], [5.235, 6.926, 25.244], [7.04, 3.464, 21.387], [2.569, 5.177, 24.142], [9.071, 10.559, 21.491], [9.361, 6.639, 21.572], [3.846, 3.462, 21.432], [6.701, 3.426, 23.854], [10.488, 6.926, 25.24], [4.058, 7.157, 20.73], [5.32, 0.695, 18.537], [7.833, 1.557, 22.107], [2.28, 6.198, 19.056], [9.227, 3.425, 23.66], [0.426, 3.402, 21.884], [1.849, 0.266, 20.816], [7.818, 5.176, 24.144], [5.325, 10.551, 21.807], [9.23, 10.424, 23.66], [1.131, 5.176, 25.665], [6.171, 2.947, 14.515], [5.884, 6.832, 21.539], [1.13, 1.675, 25.671], [6.387, 8.677, 25.67], [6.704, 10.425, 23.852], [5.23, 3.426, 25.242], [5.32, 4.807, 21.525], [6.514, 9.112, 14.249], [6.706, 6.927, 23.857], [5.238, 10.424, 25.242], [1.454, 10.426, 23.856], [3.98, 10.423, 23.661], [1.955, 0.89, 18.71], [9.23, 6.927, 23.658], [9.048, 3.394, 20.945], [2.573, 8.677, 24.144], [2.567, 1.676, 24.145], [9.145, 5.767, 19.334], [10.396, 5.224, 22.306], [1.457, 6.928, 23.85], [0.194, 4.007, 17.425], [10.481, 3.425, 25.244], [9.911, 8.077, 18.066], [7.822, 8.676, 24.145], [1.137, 8.674, 25.667], [0.651, 3.505, 19.864], [8.911, 9.95, 13.909], [3.469, 3.231, 19.39], [3.491, 0.88, 16.029], [1.977, 9.414, 16.614], [0.876, 9.913, 14.463], [9.902, 10.569, 16.522], [8.009, 3.396, 12.736], [8.321, 7.247, 18.48], [2.704, 0.757, 13.412], [5.379, 6.396, 14.84], [7.08, 0.274, 18.645], [2.384, 4.71, 21.917], [5.252, 8.068, 15.133], [10.435, 4.227, 12.525], [6.839, 2.57, 16.194], [5.45, 1.397, 12.372], [2.525, 3.374, 16.934], [2.318, 7.585, 20.359], [0.582, 7.226, 20.738], [5.328, 2.866, 17.079], [7.671, 6.556, 17.075], [7.12, 7.249, 19.948], [3.604, 8.722, 14.485], [2.556, 10.148, 15.038], [7.009, 0.861, 16.678], [8.029, 3.591, 17.0], [0.763, 1.984, 15.599], [8.559, 1.924, 14.978], [3.846, 10.559, 20.638], [9.893, 0.789, 14.802], [8.47, 1.408, 18.839], [6.159, 3.13, 12.637]]}, "run_times": ["melt and quench of 2 cells with the learned potential PET-MAD, 64 runs (176 atoms): 2,081 to 5,469 s each on 4 vCPUs (AMD EPYC, Intel Xeon).", "r²SCAN relaxation, 127 runs (176 atoms): 154 to 815 s each on 16 vCPUs (AMD EPYC, Intel Xeon).", "HSE06 single point, 4 runs (176 atoms): 682 to 804 s each on 16 vCPUs (AMD EPYC, Intel Xeon)."]}